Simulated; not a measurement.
{"formula": "Na3LiZnRuO6", "space_group": "C2", "property": "band gap", "method": {"name": "HSE06, without phonons or spin–orbit coupling", "program": "dft", "known_error": "In our one test on a magnet of a 4d or 5d metal HSE06's gap was about 2 eV wider than the measured one, and in 44 magnetic insulators of 3d metals it missed by 0.7 eV on average."}, "notes": ["Whether the gap is direct is judged in the zone of the magnetic cell, which is twice as large as the crystal's primitive cell and folds its bands.", "The remaining notes are on the crystal's structure and ground state.", "r²SCAN can choose the wrong magnetic order, or give one to a crystal that really has none."], "caution": "Some of these results are doubtful; see the notes after them.", "values": {"band_gap_eV": 0.51, "gap_type": "indirect", "least_direct_gap_eV": 0.63}, "structure": {"cell": {"a": 5.275, "b": 9.106, "c": 5.548, "beta": 108.88}, "sites": [["Na", "2a", 0, 0, 0], ["Na", "2a", 0, 0.319, 0], ["Na", "2a", 0, 0.6682, 0], ["Li", "2b", 0, 0.1642, 0.5], ["Zn", "2b", 0, 0.8247, 0.5], ["Ru", "2b", 0, 0.4931, 0.5], ["O", "4c", 0.2164, 0.6525, 0.7064], ["O", "4c", 0.2262, 0.3438, 0.7102], ["O", "4c", 0.238, 0.4908, 0.3009]], "relaxed_in": "r²SCAN", "starting_structure": "a calculated one from the Open Quantum Materials Database"}, "ground_state": {"method": "r²SCAN", "program": "dft", "energy_above_hull_meV_per_atom": 21, "band_gap_eV": 0.11, "magnetic_order": "antiferromagnetic"}, "notes_on_the_results": {"notes": ["HSE06 can hold up moments and open a false gap in a compound of a 4d or 5d metal that is really a metal, as many ruthenates and molybdates are.", "The remaining notes are on the crystal's structure and ground state.", "The ground state leaves out spin–orbit coupling, which is strong on Ru, and can change or remove the moments, and with them the order and any gap."]}, "run_times": {"this_property": ["HSE06 single point with band energies, 3 runs (24 atoms, 36 k-points, spin-polarised): from 2.0 min to 2.4 min (both of those: bands at 9 k-points) on 16 vCPUs (Intel Xeon), summing to 6.7 min.", "PBEsol+U single point, 6 runs (24 atoms, 12 k-points, spin-polarised): 10 to 18 s each on 4 vCPUs (Intel Xeon), summing to 90 s.", "PBEsol+U search for the lowest filling of the orbitals (24 atoms, 12 k-points, spin-polarised, light settings): 32 s on 4 vCPUs (Intel Xeon).", "Together these used 1.9 vCPU-hours."]}}